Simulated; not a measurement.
{"material": "amorphous Si₆₀B₂₁Al₁₉ oxide", "nominal_atomic_percent": {"Al": 6.79, "B": 7.5, "O": 64.29, "Si": 21.43}, "how_its_cells_were_made": "The learned potential PET-MAD-S 1.6 cooled 6 melts of about 98 atoms (starting temperature 4200 to 4500 K) at 120 K/ps, with its pressure corrected to DFT's, to 45% of their starting temperature, and then to 300 K in a few ps. VASP, in r²SCAN+rVV10 without spin, then relaxed each glass's atoms and volume at 0 K. Springs kept the hot anions from pairing. So fast a quench leaves more disorder than a real glass has, and the composition may really crystallise or unmix.", "cell": "Number 4 of 6. One cell's values scatter about the glass's.", "atoms_in_the_cell": {"Al": 7, "B": 7, "O": 63, "Si": 21}, "structure": {"method": "A learned potential's quench, last relaxed in r²SCAN+rVV10 by our DFT code.", "cubic_cell_side_angstrom": 11.237, "positions_angstrom": {"Al": [[6.18, 7.56, 1.44], [8.63, 8.25, 7.59], [2.96, 2.03, 1.37], [6.78, 5.0, 10.98], [2.11, 2.85, 6.18], [10.36, 10.65, 3.44], [3.8, 7.09, 3.9]], "B": [[0.31, 1.24, 1.51], [8.79, 9.16, 10.5], [3.49, 8.55, 2.06], [8.64, 0.96, 5.35], [9.88, 7.61, 10.44], [10.23, 6.29, 4.03], [8.12, 3.22, 9.47]], "O": [[1.61, 3.9, 7.47], [2.69, 5.82, 3.14], [2.58, 3.29, 2.53], [3.68, 5.39, 0.78], [7.02, 6.21, 0.88], [0.68, 2.36, 5.2], [1.53, 1.11, 1.09], [2.85, 8.55, 3.57], [4.74, 0.65, 4.76], [7.93, 10.15, 10.51], [6.01, 8.64, 0.13], [0.44, 9.66, 3.78], [10.52, 6.47, 10.38], [3.04, 1.43, 6.62], [4.69, 7.63, 2.46], [5.3, 4.72, 10.11], [6.11, 10.58, 2.8], [11.22, 0.97, 2.91], [1.03, 5.67, 0.97], [4.18, 1.08, 2.09], [4.74, 10.44, 6.82], [0.66, 6.43, 7.51], [5.84, 3.8, 1.09], [10.12, 8.26, 6.67], [7.27, 9.33, 7.43], [5.57, 10.12, 9.21], [9.06, 3.63, 1.28], [11.09, 6.24, 5.07], [1.39, 8.23, 5.75], [7.41, 2.83, 8.37], [7.49, 0.57, 4.72], [5.73, 5.55, 6.98], [2.58, 7.76, 1.3], [7.28, 8.24, 2.71], [9.19, 8.34, 9.37], [7.94, 4.36, 6.22], [8.72, 1.85, 6.34], [6.23, 2.31, 3.33], [3.53, 2.86, 11.19], [7.53, 4.48, 3.13], [2.98, 3.94, 5.11], [9.9, 0.53, 4.85], [3.84, 9.79, 1.62], [8.92, 2.3, 10.12], [9.55, 8.5, 0.23], [10.1, 5.27, 3.13], [7.79, 9.27, 4.73], [8.88, 10.43, 2.62], [6.19, 2.41, 6.03], [2.56, 10.53, 5.25], [4.86, 4.57, 3.41], [9.6, 2.86, 3.76], [9.45, 7.4, 3.85], [10.97, 3.88, 10.77], [8.07, 4.46, 10.0], [3.25, 6.0, 7.79], [7.18, 6.61, 5.03], [4.18, 6.95, 5.49], [5.01, 7.98, 7.75], [10.47, 1.53, 0.75], [5.73, 11.23, 0.32], [1.58, 5.39, 9.66], [8.1, 6.62, 7.52]], "Si": [[1.79, 5.37, 8.03], [7.93, 7.73, 4.18], [7.53, 2.91, 6.79], [3.24, 4.24, 3.6], [7.49, 9.92, 3.23], [9.85, 2.86, 0.08], [4.43, 4.14, 0.06], [0.41, 5.33, 10.74], [4.51, 6.62, 7.02], [7.24, 5.8, 6.48], [10.79, 1.9, 4.26], [9.07, 4.08, 2.82], [6.26, 10.02, 10.64], [5.68, 9.46, 7.74], [4.93, 10.99, 1.72], [6.09, 1.49, 4.7], [3.74, 0.16, 5.96], [1.78, 9.3, 4.59], [0.14, 7.34, 6.28], [6.11, 3.8, 2.72], [2.47, 6.17, 1.46]]}}, "density": {"method": "The volume that VASP's r²SCAN+rVV10 gave after the learned potential's quench.", "known_error": "It was 4% from the measured density (root mean square) in 45 oxide glasses and dense films.", "g_per_cm3": 2.18}, "thermal_conductivity": {"method": "Calculated by the harmonic theory of Allen and Feldman, in r²SCAN+rVV10 without spin, by our plane-wave PAW DFT code. That relaxed the cell's atoms again at its volume, to 0.003 eV/Å, and found its force constants by perturbation theory, at 500 eV and Γ. They were interpolated to 4×4×4 wavevectors, with the long-ranged forces of the Born charges. A mode's diffusivity sums its couplings to the others by the heat flux, and we gave that sum's delta function a Gaussian's standard deviation of 1.6 meV, which is four spacings of the lower half of the modes. The modes have Bose–Einstein statistics, and the structure is frozen at every temperature. Anharmonicity, the long free paths of sound waves, any electrons' heat and a film's interfaces are left out.", "known_error": "It usually reads low, and it failed its check on films. For about 55 bulk oxide glasses at room temperature, it gave a median 0.8 of the measured value, and 0.65 to 1.1 for eight in ten. About a quarter of those were measured as diffusivities, which we multiplied by our own heat capacities. For 19 oxide and nitride films the median was 0.8 too, but that range was 0.5 to 1.6, and it predicted the changes between one laboratory's films no better than assuming none. In–Zn and In–Ga–Zn oxides read 0.45 to 0.75, and no oxide of Hf or Zr could be checked. Other temperatures are nearly unchecked, and the cold values can be much lower still, as Si₃N₄'s was at 100 K.", "at_300_k_w_per_m_k": 0.795, "along_x_y_and_z_at_300_k_w_per_m_k": [0.915, 0.78, 0.69], "by_temperature_w_per_m_k": {"100 K": 0.4, "150 K": 0.551, "200 K": 0.658, "250 K": 0.736, "300 K": 0.795, "400 K": 0.877, "500 K": 0.929, "600 K": 0.963}}, "dielectric_response": {"method": "Perturbation theory in r²SCAN+rVV10 by our DFT code, on a shifted 2×2×2 mesh, with the ions' part from the harmonic modes at Γ. One soft mode can dominate that part in a cell.", "known_error": "These weren't themselves checked against measurements. In 356 oxide cells both constants were a median 2% above those of a method in VASP, whose static constant erred by about 25% against measured oxides. That one was 1.6 to 1.8 times too high for five of nine films with much La or Zr, and only 0.4 to 0.6 of the four highest measured constants, those of Nb₂O₅, SrTa₂O₆, LaLuO₃ and a bismuth borate.", "electronic_dielectric_constant": 2.17, "static_dielectric_constant": 4.15, "mean_born_charges_e": {"Al": 2.62, "B": 2.15, "O": -1.59, "Si": 3.18}}, "run_times": ["r²SCAN+rVV10 relaxation, perturbation theory with a field and Allen–Feldman sums in our DFT code (98 atoms): 402 s on 16 vCPUs (AMD EPYC)."]}